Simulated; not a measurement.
{"formula": "Gd2O3", "space_group": "Ia-3", "property": "a calculation that gave no result", "of": {"calculation": "a search for hops in a learned potential", "settings": {"ion": "Gd", "by": "interstitial"}}, "method": {"name": "a search for hops in a learned potential, for the crystal as relaxed in r²SCAN", "program": "UPET 0.3.1, and the DFT code"}, "notes": ["The remaining notes are on the crystal's structure and ground state.", "The gap in r²SCAN is typically 20 to 30% too narrow, by our tests.", "r²SCAN can choose the wrong magnetic order, or give one to a crystal that really has none."], "caution": "The crystal's structure or ground state is in some doubt; see the notes after the results.", "structure": {"cell": {"a": 10.801}, "sites": [["Gd", "8a", 0, 0, 0], ["Gd", "24d", 0.2813, 0, 0.25], ["O", "48e", 0.0993, 0.1408, 0.6292]], "relaxed_in": "r²SCAN", "starting_structure": "a measured one from the Crystallography Open Database"}, "ground_state": {"method": "r²SCAN", "program": "dft", "energy_above_hull_meV_per_atom": 0, "magnetic_order": "ferrimagnetic", "kind_of_order_is_decided_in_this_method": false}, "notes_on_the_results": {"notes": ["No barrier is given for interstitial Gd, since the search in the learned potential failed to reach the saddle of a hop that may decide the barrier. So DFT had no sound path to calculate. The search ran in the learned potential PET-OMat, in a supercell of 80 atoms that repeats every 10.8 Å, with the crystal's lattice held. The interstitial and its saddles were then relaxed again in a cell of 320 atoms (18.7 Å), whose energies are given. The potential has no notion of charge. The interstitial can rest in several forms. Form A is at (0.12, 0.12, 0.12), with 6 O at 2.26 to 2.44 Å and 4 Gd at 2.89 to 2.92 Å. Form B, which is 0.22 eV higher, is a pair of Gd atoms 3.06 Å apart that share one Gd1 site. Form C, which is 0.68 eV higher, is at (0.25, 0.25, 0.25), with 6 O at 2.31 Å and 6 Gd at 2.99 Å. Form D, which is 0.98 eV higher, is at (0.00, 0.00, 0.25), with 4 O at 2.15 to 2.25 Å, 2 more O at 2.52 Å and 6 Gd at 2.78 to 3.23 Å. Energies are counted from the interstitial's lowest form. The interstitial's lowest hops are one from form A to form C, of 2.49 Å along ⟨111⟩, with its saddle at 1.42 eV; one from form A to form D, of 2.28 Å, at 1.53 eV. Of 4 candidate hops, 3 were followed to a saddle, and 1 of those proved to be several hops in a row. As the potential relaxes them, without DFT, the hops that it followed to a saddle cross the crystal in all three directions at 1.53 eV, which is at best an upper limit. That figure doesn't count as a value. Halfway along, and roughly relaxed by the potential in the smaller cell, one hop whose saddle wasn't reached lies at 0.10 eV (though its saddle is probably over 0.38). The search broke down there, so that is no result. Every barrier, place, length and energy here, but the perfect crystal's, comes from structures that the learned potential relaxed and DFT didn't. Fixed settings of the search for hops, unless a run says otherwise: BFGS relaxes the defect's forms to 0.015 eV/Å or for 150 steps, whichever comes first. A band starts with 5 to 9 images between its ends, and has springs of 1 eV/Å² and the improved tangent. FIRE moves it to 0.3 eV/Å or for 25 steps, and then, with its top image climbing and looser limits for the others, to 0.04 eV/Å or for 80 steps. A band that passes a resting place is split there. A top image that hasn't settled is then moved on its own, by BFGS. A hop is given up if its ends relax to other places, if over 0.12 eV/Å is left on its top image, or if an atom jumps over 2.2 Å between images. In a larger cell BFGS relaxes each form and saddle to 0.01 eV/Å or for 110 steps, with a saddle kept from moving along its band. Any band still running 120 minutes into the search is stopped, and so is any relaxation at 180 minutes. Within one search, any second potential only recalculates the energies, with no atom moved, and its figures aren't given here.", "The remaining notes are on the crystal's structure and ground state.", "The magnetic order is undecided, since the lowest states are too close to rank with confidence. Its opposed Gd moments are equal, as in an antiferromagnet, and it counts as ferrimagnetic only because no symmetry relates their sites."]}, "run_times": {"this_calculation": ["The learned potential PET-OMat, relaxations and nudged elastic bands for an interstitial's hops (81 atoms, at least 3 paths, minima and saddles relaxed again with 321 atoms): 5.0 min on 16 vCPUs (AMD EPYC)."]}}